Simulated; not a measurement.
{"formula": "La2I5", "space_group": "P2_1/m", "property": "refractive index and optical absorption", "method": {"name": "r²SCAN+rVV10 by independent particles, moved to HSE06's gap, without excitons, local fields, phonons or spin–orbit coupling", "program": "dft", "known_error": "We have no test on magnets, and in our tests on 54 other crystals with direct gaps over 1.2 eV, it missed the refractive index measured below the gap by 3% on average."}, "notes": ["In a magnet one shift for all transitions is crude, and those within an ion's own shell, which colour many such crystals, are missing. Local fields would lower the index and the absorption most for light polarised perpendicular to its layers. In our tests on four layered semiconductors, that index less the one within the layers was 0.2 to 0.6 too high, so a large birefringence may be half the real one, and a small one many times too small or of the wrong sign. If p, d or f levels of I form a band edge, spin–orbit coupling mixes them, which can brighten a weak or forbidden transition, though not one that parity forbids. r²SCAN+rVV10 misplaces the f levels of La, so the transitions from or to them are unreliable.", "The onsets share the error of HSE06's gap. We have no test on such magnets, and in our tests on 44 magnetic insulators of 3d metals HSE06 missed the measured gap by 0.7 eV on average.", "The remaining notes are on the crystal's structure and ground state.", "r²SCAN+rVV10 can choose the wrong magnetic order, or give one to a crystal that really has none."], "caution": "Some of these results are doubtful; see the notes after them.", "structure": {"cell": {"a": 8.665, "b": 4.431, "c": 14.588, "beta": 90.15}, "sites": [["La", "2e", 0.0797, 0.25, 0.3416], ["La", "2e", 0.5867, 0.25, 0.8415], ["I", "2e", 0.1424, 0.25, 0.1193], ["I", "2e", 0.1632, 0.25, 0.7264], ["I", "2e", 0.4535, 0.25, 0.321], ["I", "2e", 0.6498, 0.25, 0.0711], ["I", "2e", 0.8053, 0.25, 0.5085]], "relaxed_in": "r²SCAN+rVV10", "starting_structure": "a measured one from the Crystallography Open Database"}, "values": {"refractive_index_at_long_wavelengths": 2.55, "electronic_permittivity": 6.52, "refractive_index_at_589_nm": 2.31, "refractive_index_at_589_nm_by_polarisation": {"at 26° from a": 2.19, "at 26° from c": 2.35, "along b": 2.38}, "birefringence_at_long_wavelengths": 0.333, "birefringence_at_589_nm": 0.19, "abbe_number": null, "onset_of_direct_absorption_at_1_per_μm_eV": 0.88, "onset_above_band_gap_eV": 0.17, "onset_of_direct_absorption_at_10_per_μm_eV": 1.22, "direct_absorption_at_589_nm_per_μm": 3.4, "efficiency_of_an_ideal_solar_cell_0.5_μm_thick_by_direct_absorption_percent": 20.3}, "ground_state": {"method": "r²SCAN+rVV10", "program": "dft", "energy_above_hull_meV_per_atom": 0, "magnetic_order": "antiferromagnetic", "kind_of_order_is_decided_in_this_method": false}, "notes_on_the_results": {"notes": ["Every transition is moved up by 0.24 eV, which makes the least direct gap 0.88 eV, as in HSE06. The band gap in HSE06 is 0.71 eV, and without phonons nothing is absorbed between the two.", "The transition across r²SCAN+rVV10's least direct gap is weak: its Kane energy 2|p|²/m is 0.09 eV, as a mean over polarisations. No transition at that point up to 3.0 eV higher has a mean Kane energy of 1 eV.", "The polarisations' onsets lie close together: their spread, from where one reaches 1 per μm to where all do, is 0.05 eV.", "Up to 8 eV, the mean ε₂, smoothed, has peaks of 3.4 at 1.3 eV, 2.4 at 2.5 eV and 9.2 at 6.1 eV.", "Light of 589 nm lies above the direct gap, so the index there is the real part of a complex one, which we haven't tested and which can change fast with the wavelength. The mean index rises by 0.0209 from 656 to 486 nm, for an Abbe number of 62.9, which doesn't count, since the crystal absorbs at or near those wavelengths.", "Sunlight (AM1.5G) offers 60.0 mA/cm² above the band gap of 0.71 eV, of which a film 500 nm thick on a mirror, with no reflection at its front, absorbs 50.9 by direct transitions. With only the radiative loss of a perfect absorber with that gap, a film's efficiency would be 20.3%.", "The remaining notes are on the crystal's structure and ground state.", "The magnetic order is undecided, since the lowest states are too close to rank with confidence.", "The gap depends on the order: in r²SCAN+rVV10 and on the same k-points, another state, with a net moment of 1.0 μB per formula unit, has a gap that is 0.19 eV narrower.", "In r²SCAN+rVV10, a gap as narrow as this crystal's is often half the real one, or less."]}, "run_times": {"this_property": ["HSE06 single point with band energies (28 atoms, 4 k-points, bands at 9 k-points, spin-polarised): 4.0 min on 32 vCPUs (AMD EPYC).", "r²SCAN+rVV10 single point with independent-particle optics (28 atoms, 40 k-points, 282 empty bands, spin-polarised): 81 min on 32 vCPUs (AMD EPYC).", "r²SCAN+rVV10 single point with independent-particle optics (28 atoms, 40 k-points, 1 k-point for the optics, 145 empty bands, spin-polarised): 2.7 min on 16 vCPUs (AMD EPYC).", "Together these used 46 vCPU-hours."]}}